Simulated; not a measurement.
{"formula": "Zr6VGa2", "space_group": "P-62m", "property": "relaxed structure and formation energy", "method": {"name": "r²SCAN", "program": "dft", "known_error": "On magnetic metals in our tests, it missed measured formation enthalpies by 0.08 eV per atom and volumes by 2% on average. Its competing phases and elements may have used any of our builds. Put on one zero, their energies agreed within 0.13 meV per atom in nine of ten, but about one magnetic run in fifty ended in another state."}, "notes": ["A learned potential took the relaxation's first steps, and DFT finished it. No distortion of lower symmetry was looked for, except any that an order of spins or orbitals brings, so the crystal may be unstable against one.", "The hull is built from a list of measured and predicted phases of these elements, in the same method. Most of those were relaxed by a learned potential and then loosely by DFT, which in a few left the potential's cell as it was.", "In our tests the cohesive energies of 22 transition metals missed by 0.4 eV per atom on average, and a compound carries its elements' errors in proportion.", "The states at the Fermi level are averaged over about 0.1 eV.", "A label such as Zr1 counts that element's sites, in the structure's order.", "The formation energy is relative to ω-Zr (lower in r²SCAN than its usual form), bcc V and α-Ga.", "Our list of phases has no other structure of this formula, so none was compared.", "r²SCAN can give a metal moments that are too large, or that the real one lacks, and can choose the wrong order."], "caution": "Some of these results are doubtful; see the notes after them.", "values": {"formation_energy_eV_per_atom": -0.29, "energy_above_hull_meV_per_atom": 63, "cohesive_energy_eV_per_atom": 5.23, "band_gap_eV": 0.0, "states_at_fermi_level_per_eV_per_atom": 0.85, "unenhanced_sommerfeld_coefficient_mJ_per_K2_per_mol_of_atoms": 2.01, "density_g_per_cm3": 6.56, "volume_Å3_per_atom": 20.76, "magnetic_order": "ferrimagnetic", "kind_of_order_is_decided_in_this_method": false, "net_moment_μB_per_formula_unit": 0.7, "dimensions_of_bonding": 3, "is_polar": false, "nearest_neighbours_Å": {"Zr–V": 2.7, "Zr–Ga": 2.82}, "neighbours": {"Zr1": "4 Ga at 2.98 Å, 1 V at 3.05 Å and 6 Zr (2 at 3.19 and 4 at 3.32 Å)", "Zr2": "2 V at 2.70 Å, 2 Ga at 2.82 Å and 8 Zr (2 at 3.14, 2 at 3.19 and 4 at 3.32 Å)", "V": "9 Zr (6 at 2.70 and 3 at 3.05 Å) [tricapped trigonal prism]", "Ga": "9 Zr (3 at 2.82 and 6 at 2.98 Å) [tricapped trigonal prism]"}, "shortest_distances_of_other_pairs_Å": {"V–V": 4.0, "Ga–Ga": 4.0}, "lowest_mixture_of_other_formulas": [{"formula": "Zr2Ga", "space_group": "I4/mcm", "share_of_atoms": 0.667, "formation_energy_eV_per_atom": -0.53, "structure_is_from": "the Materials Project"}, {"formula": "Zr", "share_of_atoms": 0.222}, {"formula": "V", "share_of_atoms": 0.111}], "energy_above_that_mixture_meV_per_atom": 63}, "structure": {"cell": {"a": 7.346, "c": 3.998}, "sites": [["Zr", "3f", 0.4147, 0, 0], ["Zr", "3g", 0.7534, 0, 0.5], ["V", "1a", 0, 0, 0], ["Ga", "2d", "1/3", "2/3", 0.5]], "relaxed_in": "r²SCAN", "before_relaxation": {"source": "a calculated one from the Alexandria database", "space_group": "P-62m", "cell": {"a": 7.634, "c": 3.676}, "sites": [["Zr", "3f", 0.3967, 0, 0], ["Zr", "3g", 0.744, 0, 0.5], ["V", "1a", 0, 0, 0], ["Ga", "2d", "1/3", "2/3", 0.5]]}}, "notes_on_the_results": {"notes": ["The magnetic order is undecided, since the lowest states are too close to rank with confidence."]}, "run_times": {"relaxation_and_ground_state": ["The learned potential PET-OMat, first guess at the structure, which DFT may not use (9 atoms): 10 s on 4 vCPUs (AMD EPYC).", "r²SCAN single point, 13 runs: from 11 s (9 atoms, 225 k-points, light settings) to 99 s (9 atoms, 672 k-points, spin-polarised) on 4 vCPUs, summing to 9.0 min.", "r²SCAN single point, 7 runs (spin-polarised): from 20 s (18 atoms, 162 k-points, light settings) to 3.5 min (36 atoms, 168 k-points) on 16 vCPUs (AMD EPYC), summing to 8.4 min.", "r²SCAN relaxation, 5 runs (spin-polarised): from 42 s (18 atoms, 5×5×5 k-mesh, 5 steps) to 3.5 min (36 atoms, 75 k-points, 5 steps) on 16 vCPUs (AMD EPYC), summing to 8.3 min.", "r²SCAN single point with band energies (9 atoms, 672 k-points, bands at 128 k-points, spin-polarised): 43 s on 16 vCPUs (AMD EPYC).", "Together these used 5.3 vCPU-hours."]}}